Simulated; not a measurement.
{"formula": "Ba3Sr", "space_group": "Immm", "property": "Bader charges", "method": {"name": "r²SCAN, with Bader's analysis of the density", "program": "our DFT code", "known_error": "In our tests on over 100 crystals, our DFT code's and VASP's mean charges of an element differed by 0.01 e in the median, and by about 0.3 e at most, in perchlorates, where our DFT code's match a calculation with all the electrons."}, "notes": ["Sites are numbered by element in the order of the structure's list, and are given only where an element's atoms differ by 0.05 e or more.", "A Bader charge is not an oxidation state: in a salt it's usually smaller, and in an alloy it also counts how the atoms share the space.", "Our own script averages the atoms' charges, and gives any maximum of the density on a bond between two like atoms of a non-metal or metalloid to those atoms."], "caution": "Some of these results are doubtful; see the notes after them.", "values": {"mean_charges_e": null}, "structure": {"cell": {"a": 4.92, "b": 7.182, "c": 14.531}, "sites": [["Ba", "2a", 0, 0, 0], ["Ba", "4j", 0.5, 0, 0.2529], ["Sr", "2c", 0.5, 0.5, 0]], "relaxed_in": "r²SCAN", "starting_structure": "a calculated one from the Alexandria database"}, "ground_state": {"method": "r²SCAN", "program": "our DFT code", "energy_above_hull_meV_per_atom": 10, "magnetic_order": "antiferromagnetic"}, "notes_on_the_results": {"notes": ["A run for this analysis departs from the ground state's: a moment differs by 0.29 μB. So one of the two isn't converged, or they are in different states. For that reason its figures, which follow, don't count as the crystal's values.", "Bader charges, in e, as each element's mean: Ba +0.15 and Sr −0.44.", "Where an element's atoms differ, their charges by site are: Ba1 +0.25 and Ba2 +0.10.", "The atoms' regions have mean volumes, in Å³, of: Ba 61.7 and Sr 71.6.", "The remaining notes are on the crystal's structure and ground state.", "Only some starts reach its moments, and DFT often gives such a metal moments that the real one lacks, so this one's may not be real.", "In its magnetic order, a distortion strains the crystal by up to 1.5% and shifts atoms by up to 0.01 Å, which is averaged out in the structure that is given."]}, "run_times": {"this_property": ["Our DFT code, r²SCAN single point with Bader charges, 2 runs (8 atoms, 480 k-points, spin-polarised): 6.9 to 8.4 min each on 16 vCPUs (AMD EPYC)."]}}